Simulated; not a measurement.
{"formula": "In2Ti2O7", "space_group": "C2/m", "property": "Seebeck coefficient against doping and temperature", "of": {"carriers": "electrons"}, "method": {"name": "Boltzmann equation at a constant relaxation time, on HSE06's bands with spin–orbit coupling, as our own script fitted them to its levels and r²SCAN's", "program": "The DFT code and BoltzTraP2 26.3.1"}, "notes": ["BoltzTraP2 interpolated the bands from 449 k-points that symmetry leaves distinct, and misses further points near the edges by about 2 meV.", "Each mass is that of one parabolic band with as many electrons and the same conductivity or Seebeck coefficient.", "The values without an axis are for grains of all orientations side by side. In so low a symmetry the axes are the conductivity's principal ones, which are found anew at each doping and temperature.", "While one sign of carrier conducts, the coefficient depends on how the relaxation time changes with energy, and not on its length. The second set of values has scattering in proportion to the density of states, which in doped crystals missed measurements by more, nearly always falling short, and sometimes had the wrong sign.", "Doping only moves the Fermi level in the static crystal's bands, which is crude at 10²¹ per cm³. Phonon drag and polarons are left out, and whether the crystal can be so doped or so heated isn't calculated.", "The remaining notes are on the crystal's structure and ground state.", "In a wide-gap oxide of Ti, V, Nb, Ta, Mo or W, the gap in r²SCAN is typically 0 to 15% below the measured edge of absorption, by our tests."], "caution": "Some of these results are doubtful; see the notes after them.", "structure": {"cell": {"a": 6.493, "b": 9.064, "c": 5.208, "beta": 100.72}, "sites": [["In", "4g", 0, 0.3117, 0], ["Ti", "4i", 0.2501, 0, 0.3994], ["O", "2c", 0, 0, 0.5], ["O", "4i", 0.429, 0, 0.7271], ["O", "8j", 0.2322, 0.1699, 0.2062]], "relaxed_in": "r²SCAN", "starting_structure": "a calculated one, made by putting other elements into a structure from the Materials Project or the Crystallography Open Database and relaxing it with the learned potential PET-OMat"}, "values": {"net_doping_per_cm3": [1e+18, 1e+19, 1e+20, 1e+21], "seebeck_coefficient_microvolt_per_K": {"300 K": [-499, -306, -150, -85], "600 K": [-658, -462, -278, -135], "900 K": [-740, -542, -348, -173]}, "seebeck_coefficient_with_scattering_by_density_of_states_microvolt_per_K": {"300 K": [-425, -232, -64, -5], "600 K": [-535, -338, -151, -24], "900 K": [-615, -417, -224, -67]}, "seebeck_coefficient_by_axis_microvolt_per_K": {"best conducting": {"300 K": [-504, -310, -155, -83], "600 K": [-660, -463, -278, -131], "900 K": [-738, -540, -346, -170]}, "second": {"300 K": [-502, -309, -154, -86], "600 K": [-662, -466, -282, -136], "900 K": [-739, -541, -347, -169]}, "third": {"300 K": [-472, -277, -115, -98], "600 K": [-637, -441, -265, -161], "900 K": [-750, -552, -362, -202]}}, "conductivity_over_relaxation_time_1e18_per_ohm_m_s": {"300 K": [0.033, 0.32, 3.0, 21], "600 K": [0.024, 0.24, 2.3, 18], "900 K": [0.018, 0.18, 1.8, 15]}, "conductivity_over_relaxation_time_by_axis_1e18_per_ohm_m_s": {"best conducting": {"300 K": [0.056, 0.56, 5.3, 38], "600 K": [0.043, 0.43, 4.1, 32], "900 K": [0.032, 0.32, 3.1, 26]}, "second": {"300 K": [0.03, 0.29, 2.8, 20], "600 K": [0.023, 0.23, 2.2, 17], "900 K": [0.017, 0.17, 1.7, 14]}, "third": {"300 K": [0.012, 0.12, 0.93, 4.6], "600 K": [0.0072, 0.071, 0.64, 4.6], "900 K": [0.0053, 0.052, 0.51, 4.3]}}, "fermi_level_above_the_conduction_band_bottom_eV": {"300 K": [-0.08, -0.02, 0.06, 0.19], "600 K": [-0.24, -0.12, 0.0, 0.16], "900 K": [-0.45, -0.27, -0.09, 0.12]}, "conductivity_mass_in_electron_masses": {"300 K": [0.86, 0.87, 0.94, 1.4], "600 K": [1.2, 1.2, 1.2, 1.6], "900 K": [1.5, 1.6, 1.6, 1.9]}, "seebeck_mass_in_electron_masses": {"300 K": [1.0, 1.1, 1.3, 3.0], "600 K": [1.8, 1.8, 2.0, 2.6], "900 K": [2.2, 2.3, 2.3, 2.5]}, "highest_power_factor_over_relaxation_time_1e10_W_per_m_K2_s": {"300 K": 15, "600 K": 33, "900 K": 45}, "doping_at_that_power_factor_per_cm3": {"300 K": 9e+20, "600 K": 9e+20, "900 K": 1e+21}, "seebeck_coefficient_at_that_power_factor_microvolt_per_K": {"300 K": -91, "600 K": -144, "900 K": -173}, "with_a_coefficient_of_at_least_100_microvolt_per_K": {"highest_power_factor_over_relaxation_time_1e10_W_per_m_K2_s": {"300 K": 15}, "doping_at_that_power_factor_per_cm3": {"300 K": 7e+20}, "seebeck_coefficient_at_that_power_factor_microvolt_per_K": {"300 K": -100}}, "gap_of_these_bands_eV": 4.86}, "ground_state": {"method": "r²SCAN", "program": "dft", "energy_above_hull_meV_per_atom": 33, "magnetic_order": "none"}, "notes_on_the_results": {"notes": ["The bands are r²SCAN's, corrected by a fit to HSE06's own levels at 56 k-points. Near the edges the fit misses a point that is left out of it by about 4 meV, on average.", "The bands have a gap of 4.86 eV, against a gap of 3.80 eV in r²SCAN with spin–orbit coupling.", "Within 0.3 eV of their bottom, the conduction bands have minima at Γ (one valley) and at a point near k = (0.4, 0.01, −0.21) (2 valleys, 0.14 eV higher). Here k is in the reciprocal axes of the conventional cell. Valleys with a barrier of under 15 meV between them count as one.", "The highest power factor is sought among the dopings of 10¹⁷ to 10²¹ per cm³ that give the coefficient the carriers' own sign, and leave the Fermi level within 0.5 eV of the gap. At 900 K it is still rising at one of those limits. At 300 K its coefficient is under 100 μV/K in size, so the carriers' own conduction of heat would leave a poor thermoelectric."], "on_the_method": {"known_error": "In our only tests with gaps over 1 eV in r²SCAN, on three oxides and TiCoSb, whose gaps reach 2.2 eV, it fell short of all 14 measured coefficients, typically by a third."}}, "run_times": {"this_property": ["r²SCAN+SOC single point with band energies, 7 runs (11 atoms, 64 k-points): from 8 s (bands at 11 k-points) to 26 s (bands at 146 k-points) on 16 vCPUs (AMD EPYC), summing to 1.8 min.", "Gaussian-process model of a hybrid's correction to the bands, 3 runs: 3 to 5 s each on 4 vCPUs (AMD EPYC), summing to 12 s.", "HSE06+SOC single point with band energies, 2 runs (11 atoms, 24 k-points, light settings): 99 s (bands at 20 k-points) and 2.2 min (bands at 25 k-points) on 16 vCPUs (AMD EPYC).", "BoltzTraP2, band interpolation and Boltzmann transport (11 atoms, 12 bands, 449 irreducible k-points): 8 s on 4 vCPUs (AMD EPYC).", "BoltzTraP2, band interpolation and search for valleys (11 atoms, 12 bands, 449 irreducible k-points): 5 s on 4 vCPUs (AMD EPYC).", "Together these used 91 vCPU-minutes."]}}